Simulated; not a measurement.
{"material": "amorphous Hf₅₆Sc₄₄ oxynitride with 6% N", "family": "amorphous high-κ oxides", "design": {"base": "Hf", "second": "Sc", "second_percent": 44, "third": null, "third_percent": 0, "fourth": null, "fourth_percent": 0, "nitrogen": 6}, "nominal_atomic_percent": {"Hf": 20.53, "N": 3.8, "O": 59.54, "Sc": 16.13}, "method": "One cell of this glass, which learned potentials quenched from the melt and DFT then relaxed. One cell's values scatter about the glass's. Springs kept the hot anions from pairing. So fast a quench leaves more disorder than a real glass has, and the composition may really crystallise or unmix. VASP then calculated the cells in r²SCAN+rVV10 at one k-point, without spin. A cell counts as relaxed if no force is over 0.15 eV/Å. A learned potential proposes how the ions follow a strain or a field, and directions in which it slides are pinned. That can leave one cell's modulus a fifth too high. The moduli are Voigt's averages, an upper bound. Neighbours are counted within 1.32 times the cation's usual distance to its three nearest anions, and their means are over the cations. The mean bond length averages each kind of bond's median. The formation energy is from the elements' crystals and molecules, whose runs had their own cutoff and k-meshes, with no correction. The electrons' responses are plain r²SCAN's. The spectrum is of independent electrons on a finer mesh, with the empty bands raised by HSE06's shift. Tauc's line is fitted where α is 30,000 to 200,000 per cm, and no gap is given where it ends well below the cells' lowest transitions. The index is at 633 nm, from ε∞ in a finite field, with that spectrum's dispersion.", "check_against_measurements": {"summary": "Against measurements on dense films and bulk glasses of oxides and oxynitrides, this method's mean error, and its root-mean-square error in a change, were: density 1% low and 5% (45 cases); Young's modulus 18% low and 21% (29 cases); index 1% high and 3% (34 cases); dielectric constant κ 3% low and 37% (76 cases); Tauc gap 13% low and 23% (31 cases, and 1 with no value). Over amorphous materials of all sorts, they were 1% high and 2% for 50 bond lengths, and 1% high and 13% for 53 coordination numbers. No formation energy or thermal conductivity was compared.", "properties": {"density": {"bar": "met", "least_change_taken_as_resolved": "12%"}, "Young's modulus": {"bar": "missed, with an error in a change of 21% (23% among films), against a bar of 11% and 64% for predicting no change", "least_change_taken_as_resolved": "26%"}, "refractive index": {"bar": "missed, with an error in a change of 4.1% among films, against a bar of 3.5% and 19% for predicting no change", "least_change_taken_as_resolved": "7%"}, "dielectric constant κ": {"bar": "missed, with an error in a change of 37% (45% among films), against a bar of 15% and 90% for predicting no change", "least_change_taken_as_resolved": "57%"}, "Tauc gap": {"bar": "missed, with an error in a change of 23%, against a bar of 9% and 39% for predicting no change", "least_change_taken_as_resolved": "26%"}, "mean bond length": {"bar": "missed, with an error in a change of 2.7% among films, against a bar of 2% and 22% for predicting no change", "least_change_taken_as_resolved": "4%"}, "mean coordination number": {"bar": "missed, with an error in a change of 13% (15% among films), against a bar of 10% and 69% for predicting no change", "least_change_taken_as_resolved": "17%"}}}, "atoms_in_the_cell": {"Hf": 20, "N": 4, "O": 58, "Sc": 16}, "density_g_per_cm3": 7.074, "youngs_modulus_gpa": 127.311, "mean_coordination": 5.917, "mean_bond_length_angstrom": 2.106, "formation_energy_ev_per_atom": -3.616, "static_dielectric_constant": 18.217, "refractive_index": 2.117, "tauc_gap_ev": 4.628, "bulk_modulus_gpa": 128.726, "shear_modulus_gpa": 47.676, "electronic_dielectric_constant": 4.324, "hse06_gap_between_levels_at_gamma_ev": 4.056, "failures": [], "structure_from_the_learned_potential": {"cubic_cell_side_angstrom": 10.761, "positions_angstrom": {"Hf": [[6.898, 5.804, 5.98], [6.354, 8.454, 3.174], [0.447, 4.099, 0.073], [3.411, 7.097, 8.928], [6.161, 3.078, 4.712], [9.385, 9.924, 2.235], [1.439, 4.586, 3.106], [6.32, 8.382, 0.126], [10.7, 7.333, 10.416], [6.449, 1.928, 9.739], [2.157, 5.234, 6.763], [9.037, 10.141, 8.561], [8.203, 2.811, 2.158], [8.96, 8.385, 5.336], [5.911, 0.445, 1.709], [8.068, 5.215, 10.406], [0.703, 1.403, 2.753], [2.868, 1.957, 0.326], [1.111, 8.367, 3.888], [6.808, 10.712, 5.584]], "N": [[5.584, 7.019, 6.802], [8.254, 9.77, 6.746], [1.531, 3.177, 1.597], [9.421, 1.201, 2.381]], "O": [[1.357, 0.634, 0.988], [4.169, 6.504, 10.733], [1.776, 0.784, 6.488], [4.607, 3.095, 10.668], [1.973, 8.093, 10.339], [7.421, 9.664, 1.584], [10.092, 8.127, 8.702], [3.02, 8.904, 7.765], [0.655, 2.892, 4.231], [2.858, 0.478, 9.636], [7.942, 9.683, 4.108], [6.368, 2.054, 3.014], [0.298, 5.387, 6.042], [7.018, 4.539, 1.26], [7.603, 7.041, 4.345], [8.074, 1.191, 8.717], [3.671, 5.246, 2.232], [3.802, 5.242, 8.13], [1.399, 2.842, 9.661], [10.342, 9.218, 0.53], [1.453, 6.391, 8.303], [5.023, 8.511, 9.274], [0.281, 10.704, 8.586], [2.269, 8.86, 2.256], [5.003, 9.148, 1.644], [10.274, 5.098, 3.32], [1.15, 5.882, 0.726], [5.539, 10.394, 3.852], [9.188, 6.62, 0.82], [4.512, 2.332, 5.558], [0.146, 8.381, 5.809], [9.384, 3.713, 0.694], [2.7, 4.358, 4.722], [7.235, 1.695, 0.765], [7.66, 9.204, 9.59], [2.401, 3.217, 7.109], [5.644, 0.105, 10.371], [10.094, 2.618, 6.935], [2.457, 0.985, 3.709], [5.48, 9.881, 6.848], [8.34, 7.175, 6.842], [7.388, 1.793, 5.813], [9.973, 5.414, 9.445], [3.998, 0.932, 1.68], [5.101, 1.64, 8.261], [8.655, 4.774, 6.672], [1.896, 6.595, 3.305], [3.015, 6.732, 5.838], [9.812, 7.957, 3.303], [6.707, 7.116, 1.749], [0.248, 10.203, 3.462], [4.697, 7.825, 4.045], [5.704, 5.02, 4.413], [6.267, 3.95, 6.709], [6.957, 6.704, 9.703], [7.358, 3.713, 9.219], [2.557, 9.316, 4.991], [8.132, 3.802, 4.008]], "Sc": [[1.453, 9.671, 6.791], [6.754, 8.175, 7.916], [2.746, 7.082, 1.374], [4.449, 10.44, 8.693], [0.912, 1.9, 7.889], [9.891, 3.955, 5.188], [10.078, 6.279, 7.575], [8.72, 6.22, 2.712], [1.324, 10.074, 10.331], [2.531, 2.227, 5.232], [4.481, 3.335, 7.469], [5.016, 4.857, 0.85], [3.944, 5.927, 4.165], [4.201, 8.359, 5.999], [3.508, 10.155, 3.139], [8.154, 2.937, 7.424]]}}, "structure_relaxed_by_dft": {"cubic_cell_side_angstrom": 10.737, "positions_angstrom": {"Hf": [[6.886, 5.808, 6.002], [6.298, 8.404, 3.175], [0.505, 4.1, 0.072], [3.377, 7.121, 8.86], [6.175, 3.095, 4.728], [9.345, 9.851, 2.229], [1.383, 4.572, 3.127], [6.217, 8.263, 0.104], [10.667, 7.336, 10.383], [6.398, 1.932, 9.769], [2.157, 5.225, 6.702], [9.011, 10.075, 8.588], [8.228, 2.78, 2.196], [8.914, 8.367, 5.314], [5.925, 0.404, 1.731], [8.147, 5.114, 10.403], [0.71, 1.371, 2.757], [2.944, 2.026, 0.353], [1.067, 8.312, 3.879], [6.794, 0.011, 5.517]], "N": [[5.544, 7.058, 6.735], [8.207, 9.776, 6.728], [1.593, 3.204, 1.608], [9.418, 1.151, 2.345]], "O": [[1.421, 0.672, 1.005], [4.141, 6.628, 10.672], [1.796, 0.774, 6.487], [4.69, 3.184, 10.655], [1.949, 8.106, 10.273], [7.382, 9.532, 1.576], [10.08, 8.121, 8.648], [3.001, 8.918, 7.72], [0.655, 2.867, 4.237], [2.863, 0.529, 9.621], [7.907, 9.675, 4.088], [6.471, 1.922, 3.132], [0.297, 5.379, 5.95], [7.207, 4.564, 1.413], [7.564, 7.02, 4.331], [8.052, 1.137, 8.766], [3.795, 5.349, 2.15], [3.781, 5.259, 8.079], [1.498, 2.881, 9.646], [10.288, 9.236, 0.481], [1.431, 6.397, 8.22], [5.022, 8.505, 9.172], [0.28, 10.679, 8.573], [2.183, 8.838, 2.226], [4.945, 9.123, 1.612], [10.178, 5.027, 3.236], [1.143, 5.908, 0.713], [5.494, 10.33, 3.832], [9.132, 6.626, 0.814], [4.537, 2.305, 5.557], [0.112, 8.325, 5.808], [9.429, 3.603, 0.636], [2.726, 4.337, 4.691], [7.18, 1.734, 0.823], [7.631, 8.99, 9.529], [2.411, 3.21, 7.079], [5.651, 0.085, 10.343], [10.107, 2.614, 6.972], [2.467, 0.958, 3.699], [5.46, 9.89, 6.779], [8.294, 7.177, 6.84], [7.415, 1.821, 5.849], [9.985, 5.427, 9.419], [4.041, 0.967, 1.69], [5.092, 1.643, 8.246], [8.653, 4.759, 6.704], [1.891, 6.552, 3.293], [2.994, 6.736, 5.792], [9.765, 7.921, 3.288], [6.496, 7.001, 1.795], [0.222, 10.162, 3.466], [4.581, 7.85, 3.975], [5.703, 5.03, 4.421], [6.256, 3.959, 6.717], [6.696, 6.393, 9.992], [7.369, 3.663, 9.224], [2.489, 9.303, 4.964], [8.115, 3.788, 4.051]], "Sc": [[1.395, 9.645, 6.787], [6.657, 8.349, 7.754], [2.743, 7.084, 1.36], [4.421, 10.458, 8.666], [0.964, 1.889, 7.905], [9.855, 3.903, 5.22], [10.073, 6.287, 7.517], [8.574, 6.111, 2.676], [1.342, 10.087, 10.333], [2.556, 2.2, 5.217], [4.478, 3.346, 7.474], [5.217, 5.104, 0.79], [3.945, 5.914, 4.104], [4.133, 8.383, 5.931], [3.479, 10.092, 3.101], [8.161, 2.896, 7.47]]}}, "run_times": ["melt and quench on the learned potential PET-MAD-S 1.6 (with VASP's single points, to correct its pressure), 6 runs (98 to 101 atoms): 7,917 to 12,209 s each on 4 vCPUs (AMD EPYC).", "r²SCAN+rVV10 relaxation in VASP, 6 runs (98 to 101 atoms): 301 to 2,395 s each on 16 vCPUs (AMD EPYC, Intel Xeon).", "r²SCAN response to a field in VASP, 4 runs (98 to 101 atoms): 1,084 to 4,711 s each on 16 vCPUs (AMD EPYC, Intel Xeon).", "r²SCAN+rVV10 force constants in VASP, 4 runs (98 to 101 atoms): 775 to 926 s each on 16 vCPUs (AMD EPYC, Intel Xeon).", "r²SCAN+rVV10 elastic constants in VASP, 6 runs (98 to 101 atoms): 1,376 to 3,049 s each on 16 vCPUs (AMD EPYC, Intel Xeon).", "HSE06 levels in VASP, 4 runs (98 to 101 atoms): 189 to 453 s each on 16 vCPUs (AMD EPYC, Intel Xeon).", "r²SCAN optical spectrum in VASP, 4 runs (98 to 101 atoms): 625 to 1,850 s each on 16 vCPUs (AMD EPYC, Intel Xeon)."]}